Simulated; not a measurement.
{"formula": "LuBi(BO3)2", "space_group": "R-3", "property": "point defect", "of": {"defect": "Bi vacancy"}, "method": {"name": "r²SCAN supercell at one k-point, searched from several starting structures in PBEsol, corrected for its size, and set against HSE06's band edges", "program": "VASP 6.6.1, with our DFT code for the band edges and the permittivity, and pydefect 0.10.1 for the correction"}, "notes": ["Charges from +3 to −3 were calculated, in a supercell of 60 atoms whose images lie 9.5 Å apart. There, at one mean-value k-point, away from Γ, VASP relaxed 25 defect structures with PBEsol, and then, with r²SCAN, the best at each charge that the defect held. A relaxation stops, often at its first step in the second functional, once it is predicted to gain under 4 meV more in the first or 8 meV in the second, and that gain is counted. One that runs out of steps may have up to 50 meV left. The size correction (after Kumagai and Oba) uses a static permittivity of 17.0 to 19.6 by axis.", "The band edges are HSE06's, by our DFT code, 5.2 eV apart. Aligned by the mean electrostatic potential, HSE06's valence-band top lies 0.61 eV below r²SCAN's, and its conduction-band bottom 0.27 eV above r²SCAN's, whose gap is 4.37 eV with the supercell's settings. These values leave out spin–orbit coupling, which narrows the ground state's gap by 0.92 eV. Unless it is said below, a deep level stays put while those edges move, so its depth changes by that edge's shift.", "The remaining notes are on the crystal's structure and ground state.", "With spin–orbit coupling a gap in r²SCAN is usually too narrow, so it needn't be nearer the real one than the gap without."], "caution": "Some of these results are doubtful; see the notes after them.", "structure": {"cell": {"a": 5.025, "c": 16.617}, "sites": [["Lu", "3a", 0, 0, 0], ["Bi", "3b", 0, 0, 0.5], ["B", "6c", 0, 0, 0.2528], ["O", "18f", 0.0215, 0.2844, 0.7473]], "relaxed_in": "r²SCAN", "starting_structure": "a calculated one, made by putting other elements into a structure from the Materials Project or the Crystallography Open Database and relaxing it with the learned potential PET-OMat"}, "values": {"stable_charges": null, "transition_levels": null, "formation_energy_with_fermi_level_at_valence_band_top_eV": null, "formation_energy_with_fermi_level_in_mid_gap_eV": null}, "ground_state": {"method": "r²SCAN", "program": "our DFT code", "energy_above_hull_meV_per_atom": 11, "magnetic_order": "none"}, "notes_on_the_results": {"notes": ["The defect's levels aren't settled, since at a charge of +1 the whole cell rearranged. Started from the same rearrangement, the perfect supercell gains nothing that matters in PBEsol, so the rearrangement is the defect's own, and reaches too far for this cell.", "The study goes on without counting those runs of the defect, so none of the numbers below is settled. As the Fermi level rises through the gap, the defect's charge goes from 0 to −1, then −2, then −3. (0/−1) isn't settled: at a charge of 0, a further hole may well be held like the one before it, but this method can't show by how much. (−1/−2) isn't settled: at a charge of −1, a further hole may well be held like the one before it, but this method can't show by how much. (−2/−3) lies 1.50 eV above the valence-band top and 3.75 eV below the conduction-band bottom: its hole traps itself on a single O (one with 1 B and 1 Lu neighbours). That comes from the closed shell's own orbital, counted from the band edge, which avoids the self-interaction that spreads such a carrier. This level moves with that edge, so HSE06's shift is no part of its depth. It isn't known whether the defect can turn positive.", "At a charge of −3, its 6 nearest O (at first 2.39 Å away) move about 0.3 Å outwards. At a charge of −2 the defect has the trapped hole. 66% of its orbital is on one O, with 20% on another O nearby. The first O's bond to B, of 1.34 Å, lengthens by 0.03 Å, and its bond to Lu, of 2.09 Å, lengthens by 0.17 Å.", "Formation energy, not settled: 0.82 eV with the Fermi level in mid-gap (6.88 eV or less at the valence-band top and −7.05 eV at the conduction-band bottom), under the conditions of growth that favour the defect most, with a chemical potential, counted from the element at 0 K, of −1.66 eV for Bi, in equilibrium with O₂ gas at 1000 K and 1 bar, solid Bi₄O₃(BO₃)₂ from the Materials Project and solid Bi₃B₅O₁₂ from the Materials Project. Under the conditions that favour it least, it costs 1.66 eV more. Where the energy is below zero, the defect would form until it had moved the Fermi level. These energies put the crystal 11 meV per atom above its competing phases of other formulas, which is within the functional's error, so it is taken as level with them, which narrows the chemical potentials' range or fixes them.", "At a charge of −2 the defect can capture an electron from the conduction-band bottom, which frees 3.75 eV. Its luminescence isn't settled, since its levels aren't, so these numbers are only for information. The atoms then move, by 4.2 amu^½ Å in mass-weighted distance, and give 1.12 eV to phonons, so the emission peaks at 2.63 eV. Of that relaxation, 0.30 eV is the correction for the cell's size, mostly for the ions' polarisation beyond it. The motion and its forces are only those within the cell. By the forces that set off that motion, the phonons' mean energy is 83 meV, and so the Huang–Rhys factor is 14. That makes the band 0.72 eV wide at half its height in the cold, and 0.75 eV at 300 K. The two states' parabolas cross 1.5 eV up, which is the classical barrier to capture without light. Any error in HSE06's gap passes into these energies.", "At a charge of +3, +1, 0 and −1 at least one starting structure didn't settle, or rearranged the whole cell, and is left out. At a charge of −1 or above, the vacancy's holes can bond the anions around it in many ways. So further starting structures brought those anions together, or moved one towards the empty site. The most promising new structures, if any, were also relaxed in r²SCAN, and count where it finds them clearly lower. A still lower one isn't ruled out.", "These further numbers aren't settled. A state at a charge of +1 isn't counted, since this method can't put a further, loosely held hole on the same footing as the trapped first one. A state at a charge of +1 isn't counted, since the whole cell rearranged. If they are counted, then by r²SCAN's own states, at +1, −1 and −3, without the trapped one, (+1/−3) lies 0.52 eV above the valence-band top, and the uncounted state at a charge of +1 misses being stable by 0.21 eV.", "The remaining notes are on the crystal's structure and ground state.", "Without spin–orbit coupling, a wide gap in r²SCAN of an oxide of Bi is typically within about 10% of the measured edge of absorption."], "on_the_method": {"known_error": "This sort of defect wasn't checked systematically, but donors' levels deeper than 0.1 eV were 0.4 eV from measured ones on average, and anion vacancies' 0.6 eV; formation energies were 0.5 eV off for Schottky and Frenkel pairs, nearly all in halides, and a like calculation of neutral oxygen vacancies was 0.8 eV off."}}, "run_times": {"this_property": ["Our DFT code, r²SCAN single point (10 atoms, 81 k-points): 4 s on 4 vCPUs (Intel Xeon).", "Our DFT code, HSE06 single point with band energies (10 atoms, 50 k-points, bands at 2 k-points): 34 s on 16 vCPUs (Intel Xeon).", "Our DFT code, r²SCAN single point with band energies (10 atoms, 196 k-points, bands at 4 k-points): 22 s on 4 vCPUs (Intel Xeon).", "Our DFT code, r²SCAN DFPT Γ-point phonons, permittivity and Born charges with their ground state (10 atoms, 81 k-points, further k-points of its own for the field's response): 17 s on 16 vCPUs (Intel Xeon).", "pydefect, finite-size charge corrections, 42 runs: 2 to 5 s each on 4 vCPUs, summing to 1.7 min.", "Its runs, timed or not, include those on the perfect crystal, and any on an element, but not those behind its hull of competing phases."]}}